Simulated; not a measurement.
{"property": "core-level binding energies and their shifts (XPS)", "surface": "Si(110), with one H on each top Si atom", "species": "ClF3 (chlorine trifluoride), after a reaction on the surface. It is split into Cl (bonded to the surface's Si) and 3 × F (bonded to the surface's Si). Within the adsorbate 3 Cl–F bonds opened. Within the slab 2 Si–Si and 1 Si–H bonds opened and 1 Si–H bond formed.", "structure_from": "r²SCAN+rVV10 in our DFT code relaxed it, after a search with a learned potential. That search was for the whole adsorbate and met this product on the way, so other products may lie lower, and the barrier to it wasn't calculated. In that functional it lies at -10.94 eV from the clean slab and the free adsorbate.", "series": ["Core levels of the products of the adsorption of fluorinating gases on Si(110), with one H on each top Si atom, changing the gas", "Core levels of the products of the adsorption of the compounds MF3 on Si(110), with one H on each top Si atom, changing the central atom M", "Core levels of the products of the adsorption of ClF3 on H-ended Si, changing the face"], "slab": "The slab was cut from the bulk crystal, with 5 atomic layers and an H-capped back. The lowest layer and its H are held. Here its cell has 60 Si, 24 H, Cl and 3 F in all, on 1.25 nm², which makes 0.80 of the added species per nm².", "definition": "A binding energy is the energy that takes one electron out of that atom's core shell, with the other electrons relaxed and the nuclei held, as in the main line of an X-ray photoelectron spectrum (XPS). It counts from the clean face's vacuum level, with the substrate's own lines held where they are on the clean face, as spectra are aligned in practice. A measured spectrum counts from the sample's Fermi level, and so lies several eV lower, so it's the distances between the lines here, the substrate's included, that compare with one. A shift is this line less the other, so that a positive one is a higher binding energy. Its initial-state part is the change in the depth of the shell's Kohn–Sham level without a hole, and its final-state part is the rest, which is negative where the hole is better screened. Satellites, multiplets and vibrations are left out.", "method": "Plane-wave PAW DFT in VASP 6.6.1, in r²SCAN, HSE06 and PBEsol, all on that one structure, with a cutoff of 450 eV, real-space projectors, Gaussian smearing of 0.05 eV, a shifted 2×2 mesh, and the Coulomb kernel cut off across the vacuum. The PAW files are Si_GW, H, Cl_GW and F. Each energy is the difference of two self-consistent total energies, with and without the hole (ΔSCF). The hole is spherical and has no spin, and the rest of the core is frozen. The runs have no spin. The electron leaves the slab. Our own classical correction turns the thin slab, with a hole in every cell, into a thick solid with one hole. It treats the hole as a charge in a layered dielectric (after Komsa and Pasquarello, Phys. Rev. Lett. 110, 095505, 2013), whose permittivity is the slab's own answer to a field in r²SCAN. With a hole the bands' fillings are held, with few or no empty bands, so VASP's warnings of too few bands and of their order are expected. The energy is minimised until a step gains under 3 meV, or for at most 16 steps (twice, if those still gain over 30), in PBEsol from the ground state's orbitals, and then in each other functional from the last one's. That aims at the state which grows out of the ground state, though where the hole pulls an empty level down, electrons can drift into it. HSE06 took one point of that mesh, plus r²SCAN's change from there to the whole mesh. Charges are Bader's, from critic2, and count the hole's own. They're only a rough guide to a shift, since a hole makes its atom's basin swell, and the border between two atoms of one element moves easily. So a species' gain of Bader electrons overstates what the hole draws from the slab, most of all where its atom is bonded to the surface. A bond here is a distance within about 0.4 Å of the sum of two covalent radii.", "scale": "The calculation gives only differences, so each functional is made to match one measured line of each element, which no shift depends on: Cl 2p3/2 at 207.39 eV in HCl gas (as given by Beach, 1985); F 1s at 694.31 eV in HF gas (as given by Beach, 1985); Si 2p3/2 at 107.1 eV in SiH4 gas (our estimate from the 107.3 eV that Ozaki et al., 2016 give for Si 2p, which we take for the doublet's centre).", "known_errors": "Our lab check was on bare and ended faces of Si, Ge, diamond and SiC, small organic molecules on Si and Ge, and bare III–V faces. r²SCAN missed 31 measured shifts between two lines of one element in one sample by 0.12 eV on average, or 25% of their mean size (HSE06 by 0.12 eV and PBEsol by 0.14 eV), and by 0.6 at most, and had the right sign in 24 of the 25 of 0.2 eV or more. It missed 6 distances between lines of unlike elements by 0.17 eV on average, or 0.06% (HSE06 by 0.16 eV and PBEsol by 0.24 eV), and by 0.3 at most. In a change of those from one species or surface to another it missed by 0.23 eV, or 25% of the changes' mean size. That met our own marks. On the molecules by which we chose the PAW files, r²SCAN's shifts differed on average from those of all-electron PySCF, whose whole core relaxes, by 0.09 eV for Cl (3%; 7 molecules; 0.03 eV in the final-state part alone), 0.03 eV for F (3%; 8 molecules; 0.01 eV in the final-state part alone) and 0.18 eV for Si (7%; 6 molecules; 0.11 eV in the final-state part alone). In tests on a few insulators and semiconductors, a line moved by 0.03 eV on average and 0.16 at most with the holes twice as far apart, at the same coverage (21 holes, in PBEsol); by 0.03 eV on average and 0.10 at most with a thicker slab (9 holes, in PBEsol); by 0.01 eV on average and 0.08 at most with a finer k-mesh (15 holes, in PBEsol); by 0.03 eV on average and 0.13 at most with a cutoff of 600 eV and exact projectors (9 holes, in r²SCAN). No shift of a surface species from a free molecule was checked against measurements, and such a one also has the error of the face's vacuum level. The lines are for this coverage, and include the field of the species in the other cells. In three PBEsol tests outside metals, a quarter of the coverage moved a line by 0.14 to 0.37 eV, or 14 to 27% of the species' change to the vacuum level. A line also depends on its structure: bonds 0.02 Å shorter moved one molecule's Hf 4f by 0.22 eV.", "substrate": {"about": "Its own lines are of a hole on one atom near the clean slab's middle, which is only 4 Å under its outermost atoms, moved by their initial-state shifts to the mean of that element's atoms there.", "binding_energy_eV": {"Si 2p3/2": {"r²SCAN": 103.88, "HSE06": 103.96, "PBEsol": 104.03}}, "electronic_permittivity_in_the_slab's_middle_in_r²SCAN": 10.5, "change_of_the_vacuum_level_from_the_clean_face's_in_r²SCAN_eV": 0.57}, "lines": [{"line": "Cl 2p3/2", "atom": "Cl1", "which_is": "Cl, bonded to Si of the surface", "atoms_like_it_with_itself": 1, "bond_lengths_ang": {"surface Si": [2.09]}, "height_over_the_clean_face's_outermost_heavy_atom_ang": -0.2, "binding_energy_eV": {"r²SCAN": 203.72, "HSE06": 203.67, "PBEsol": 203.68}, "shifts": [{"from": "free ClF3's Cl bonded to 3 F", "eV": {"r²SCAN": -9.07, "HSE06": -9.45, "PBEsol": -8.9}, "initial-state_part_in_r²SCAN_eV": -6.06, "final-state_part_in_r²SCAN_eV": -3.01}], "in_r²SCAN": {"bader_charge_without_and_with_the_hole_e": [-0.77, -0.07], "species'_gain_of_bader_electrons_with_the_hole": 0.27, "correction_for_the_hole's_images_already_included_eV": 2.21}}, {"line": "F 1s", "atom": "F2", "which_is": "F, bonded to Si of the surface", "atoms_like_it_with_itself": 3, "bond_lengths_ang": {"surface Si": [1.58]}, "height_over_the_clean_face's_outermost_heavy_atom_ang": 2.8, "binding_energy_eV": {"r²SCAN": 691.23, "HSE06": 691.15, "PBEsol": 691.16}, "shifts": [{"from": "free ClF3's F bonded to Cl (the mean of 3 such atoms, at 693.16 eV in r²SCAN, which lie from 692.35 to 694.77)", "eV": {"r²SCAN": -1.93, "HSE06": -1.96, "PBEsol": -2.01}, "initial-state_part_in_r²SCAN_eV": -1.27, "final-state_part_in_r²SCAN_eV": -0.66}], "in_r²SCAN": {"bader_charge_without_and_with_the_hole_e": [-0.84, -0.03], "species'_gain_of_bader_electrons_with_the_hole": 0.14, "range_of_the_like_atoms'_initial-state_shifts_from_this_one_eV": [-0.12, 0.0], "correction_for_the_hole's_images_already_included_eV": 2.74}}, {"line": "Si 2p3/2", "atom": "Si3", "which_is": "surface Si bonded to Si, and to 3 F of the species", "atoms_like_it_with_itself": 1, "bond_lengths_ang": {"Si": [2.33], "species F": [1.58, 1.58, 1.58]}, "height_over_the_clean_face's_outermost_heavy_atom_ang": 2.3, "binding_energy_eV": {"r²SCAN": 107.5, "HSE06": 107.57, "PBEsol": 107.3}, "shifts": [{"from": "the substrate's own line", "eV": {"r²SCAN": 3.62, "HSE06": 3.62, "PBEsol": 3.28}, "initial-state_part_in_r²SCAN_eV": 1.8, "final-state_part_in_r²SCAN_eV": 1.82}], "in_r²SCAN": {"bader_charge_without_and_with_the_hole_e": [2.17, 2.21], "correction_for_the_hole's_images_already_included_eV": 2.61}}, {"line": "Si 2p3/2", "atom": "Si4", "which_is": "surface Si bonded to 2 H and 2 Si", "atoms_like_it_with_itself": 1, "bond_lengths_ang": {"H": [1.48, 1.49], "Si": [2.34, 2.34]}, "height_over_the_clean_face's_outermost_heavy_atom_ang": 0.2, "binding_energy_eV": {"r²SCAN": 104.13, "HSE06": 104.17, "PBEsol": 104.18}, "shifts": [{"from": "the substrate's own line", "eV": {"r²SCAN": 0.24, "HSE06": 0.21, "PBEsol": 0.16}, "initial-state_part_in_r²SCAN_eV": -0.3, "final-state_part_in_r²SCAN_eV": 0.54}], "in_r²SCAN": {"bader_charge_without_and_with_the_hole_e": [1.33, 0.06], "correction_for_the_hole's_images_already_included_eV": 2.25}}, {"line": "Si 2p3/2", "atom": "Si5", "which_is": "surface Si bonded to 3 Si, and to Cl of the species", "atoms_like_it_with_itself": 1, "bond_lengths_ang": {"Si": [2.33, 2.33, 2.34], "species Cl": [2.09]}, "height_over_the_clean_face's_outermost_heavy_atom_ang": -2.1, "binding_energy_eV": {"r²SCAN": 104.72, "HSE06": 104.8, "PBEsol": 104.77}, "shifts": [{"from": "the substrate's own line", "eV": {"r²SCAN": 0.83, "HSE06": 0.84, "PBEsol": 0.74}, "initial-state_part_in_r²SCAN_eV": 0.63, "final-state_part_in_r²SCAN_eV": 0.2}], "in_r²SCAN": {"bader_charge_without_and_with_the_hole_e": [0.47, -0.65], "correction_for_the_hole's_images_already_included_eV": 2.14}}], "agreement_of_the_functionals": {"shifts_whose_sign_they_agree_on": 5, "shifts_whose_sign_they_disagree_on": 0, "their_mean_span": "0.23 eV, or 7% of the shifts' mean size"}, "clean_face's_top_atoms'_binding_energies_in_r²SCAN_eV": ["Si bonded to H and 3 Si, 0.0 Å deep: 104.13", "Si bonded to 4 Si, 1.9 Å deep: 103.92"], "structure": {"about": "In Å, with z along the outward normal. The atoms with lines are numbered, and the rest of the species and the slab's nearest atoms follow.", "cell_ang": [[11.531, 0.0, 0.0], [0.0, 10.872, 0.0], [0.0, 0.0, 23.0]], "atoms": ["Cl1 0.00 0.00 0.00", "F2 0.44 -3.34 3.00", "Si3 1.27 -2.09 2.51", "Si4 -2.30 -2.36 0.39", "Si5 -0.05 0.93 -1.88", "F 2.51 -1.97 3.48", "F 0.39 -0.81 2.80", "H -1.04 -2.15 1.13", "H -3.05 -3.37 1.18", "Si -2.01 2.18 -1.79", "Si 1.90 2.19 -1.80", "Si 2.29 -2.32 0.43", "Si -0.07 -0.61 -3.64", "Si -2.01 -3.37 -1.71", "Si -3.82 -0.59 0.20", "H -0.08 -5.20 1.40", "H 3.23 -3.36 0.96", "H -3.82 0.29 1.41", "H -7.76 0.33 1.39", "H 1.85 2.53 1.34", "H -2.00 2.53 1.35", "Si -5.78 -1.86 0.19", "H -4.02 -5.30 1.42", "Si -3.95 -4.71 -1.72"]}, "run_times": ["the ground state of a slab in VASP, in PBEsol and then r²SCAN, with its answer to a field (88 atoms): 585 s on 16 vCPUs (AMD EPYC).", "the ground state of a slab in VASP, in PBEsol and then r²SCAN and then HSE06 (88 atoms): 432 s on 16 vCPUs (AMD EPYC).", "a core hole of a slab in VASP, in PBEsol and then r²SCAN, 5 runs (88 atoms): 208 to 386 s each on 16 vCPUs (AMD EPYC, Intel Xeon).", "a core hole of a slab in VASP, in PBEsol and then r²SCAN and then HSE06, 5 runs (88 atoms): 302 to 458 s each on 16 vCPUs (AMD EPYC, Intel Xeon)."]}